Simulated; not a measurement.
{"formula": "TaMn2B4", "space_group": "Immm", "property": "vacancy", "of": {"defect": "Mn vacancy", "charge": 0}, "method": {"name": "r²SCAN supercell, relaxed in a fixed cell", "program": "dft", "known_error": "In 25 pure metals the vacancy's energy was 0.3 eV from the measured one on average and up to 1.1 eV off; no alloy or metallic compound was checked, and of magnetic compounds only two oxides, whose O vacancies were 0.3 and 0.9 eV too high."}, "notes": ["It is in a ferromagnetic supercell of 105 atoms that repeats every 9.5 Å.", "In the compound the chemical potential of Mn is at most its element's, and wherever it is lower, the vacancy costs less by as much.", "The values leave out spin–orbit coupling.", "The remaining notes are on the crystal's structure and ground state.", "r²SCAN can give a metal moments that are too large, or that the real one lacks, and can choose the wrong order."], "structure": {"cell": {"a": 3.022, "b": 3.158, "c": 12.926}, "sites": [["Ta", "2a", 0, 0, 0], ["Mn", "4j", 0.5, 0, 0.1877], ["B", "4i", 0, 0, 0.4289], ["B", "4j", 0.5, 0, 0.3549]], "relaxed_in": "r²SCAN", "starting_structure": "a calculated one from the Materials Project"}, "values": {"formation_energy_with_its_atom_put_in_its_element_eV": 2.64, "the_same_with_no_atom_moved_eV": 2.79, "element_as": "antiferromagnetic δ-Mn (space group Im-3m, lower in r²SCAN than its usual form)", "change_of_net_moment_muB": -2.6}, "ground_state": {"method": "r²SCAN", "program": "dft", "energy_above_hull_meV_per_atom": 0, "magnetic_order": "ferromagnetic"}, "notes_on_the_results": {"notes": ["Relaxing moves the nearest atoms: 7 B by between 0.07 Å inwards and 0.04 Å outwards.", "A learned potential (PET-OMat) gave DFT its first guess, and found no other low minimum by pushing the atoms around this vacancy."]}, "run_times": {"this_property": ["The learned potential PET-OMat, relaxations of a supercell with a vacancy (104 atoms, 1 defect position): 44 s on 16 vCPUs (AMD EPYC).", "r²SCAN relaxation in a fixed cell, 2 runs (3×3×3 k-mesh, spin-polarised): 1.7 min (105 atoms, 4 steps) and 1.8 min (104 atoms, 5 steps) on 16 vCPUs (AMD EPYC).", "r²SCAN single point, 3 runs (spin-polarised): from 54 s (7 atoms, 2,160 k-points) to 8.5 min (104 atoms, 144 k-points) on 16 vCPUs, summing to 11 min.", "r²SCAN single point (7 atoms, 405 k-points, spin-polarised): 10 s on 4 vCPUs (AMD EPYC).", "Together these used 4.0 vCPU-hours.", "Its runs, timed or not, include those on the perfect crystal, but not any shared ones behind its element's energy."]}}